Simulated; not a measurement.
{"formula": "Mg12Zn2In5", "space_group": "C2/m", "property": "relaxed structure and formation energy", "method": {"name": "r²SCAN", "program": "dft", "known_error": "On alloys and other crystals with few anions or none in our tests, it missed measured formation enthalpies by 0.05 eV per atom and volumes by 1.5% on average. Its competing phases and elements may have used any of our builds. Put on one zero, their energies agreed within 0.13 meV per atom in nine of ten, but about one magnetic run in fifty ended in another state."}, "notes": ["A learned potential took the relaxation's first steps, and DFT finished it. No distortion of lower symmetry was looked for, except any that an order of spins or orbitals brings, so the crystal may be unstable against one.", "The hull is built from a list of measured and predicted phases of these elements, in the same method. Most of those were relaxed by a learned potential and then loosely by DFT, which in a few left the potential's cell as it was.", "The states at the Fermi level are averaged over about 0.1 eV.", "A label such as Mg1 counts that element's sites, in the structure's order.", "The formation energy is relative to hcp Mg, hcp Zn and tetragonal In.", "Our list of phases has no other structure of this formula, so none was compared."], "structure": {"cell": {"a": 12.596, "b": 8.909, "c": 7.544, "beta": 90.89}, "sites": [["Mg", "4i", 0.0965, 0, 0.1137], ["Mg", "4i", 0.4461, 0, 0.2728], ["Mg", "8j", 0.1104, 0.2844, 0.3733], ["Mg", "8j", 0.1497, 0.1853, 0.7673], ["Zn", "4g", 0, 0.2845, 0], ["In", "2c", 0, 0, 0.5], ["In", "4i", 0.2398, 0, 0.43], ["In", "4i", 0.3287, 0, 0.9282]], "relaxed_in": "r²SCAN", "before_relaxation": {"source": "a calculated one from the Alexandria database", "space_group": "C2/m", "cell": {"a": 12.722, "b": 9.064, "c": 7.52, "beta": 91.23}, "sites": [["Mg", "4i", 0.1013, 0, 0.1093], ["Mg", "4i", 0.4489, 0, 0.2787], ["Mg", "8j", 0.1081, 0.2779, 0.3674], ["Mg", "8j", 0.1537, 0.1928, 0.7691], ["Zn", "4g", 0, 0.2815, 0], ["In", "2c", 0, 0, 0.5], ["In", "4i", 0.2436, 0, 0.441], ["In", "4i", 0.3273, 0, 0.9291]]}}, "values": {"formation_energy_eV_per_atom": -0.046, "energy_above_hull_meV_per_atom": 85, "cohesive_energy_eV_per_atom": 1.91, "band_gap_eV": 0.0, "states_at_fermi_level_per_eV_per_atom": 0.36, "unenhanced_sommerfeld_coefficient_mJ_per_K2_per_mol_of_atoms": 0.85, "density_g_per_cm3": 3.91, "volume_Å3_per_atom": 22.28, "magnetic_order": "none", "dimensions_of_bonding": 3, "is_polar": false, "nearest_neighbours_Å": {"Mg–Zn": 2.74, "Mg–In": 2.87, "Mg–Mg": 2.92, "Zn–In": 2.93}, "neighbours": {"Mg1": "2 Zn at 2.93 Å, 5 Mg (1 at 2.95, 2 at 3.17 and 2 at 3.21 Å) and 3 In (1 at 2.97, 1 at 3.18 and 1 at 3.26 Å)", "Mg2": "3 In (1 at 2.87, 1 at 2.97 and 1 at 3.24 Å), 2 Zn at 2.90 Å and 6 Mg (2 at 2.92, 2 at 3.07 and 2 at 3.37 Å)", "Mg3": "7 Mg at 2.92 to 3.54 Å, 4 In at 3.04 to 3.08 Å and 1 Zn at 3.12 Å", "Mg4": "1 Zn at 2.74 Å, 5 In at 3.03 to 3.63 Å and 7 Mg at 3.07 to 3.64 Å", "Zn": "8 Mg at 2.74 to 3.12 Å and 2 In at 2.93 Å", "In1": "10 Mg (4 at 3.05, 2 at 3.18 and 4 at 3.20 Å) and 2 In at 3.07 Å [icosahedron]", "In2": "10 Mg at 2.87 to 3.48 Å and 1 In at 3.07 Å", "In3": "2 Zn at 2.93 Å and 9 Mg at 2.97 to 3.63 Å"}, "shortest_distances_of_other_pairs_Å": {"Zn–Zn": 3.84}, "lowest_mixture_of_other_formulas": [{"formula": "Mg2In", "space_group": "P-62m", "share_of_atoms": 0.474, "formation_energy_eV_per_atom": -0.13, "structure_is_from": "the Materials Project"}, {"formula": "Mg5In2", "space_group": "Ibam", "share_of_atoms": 0.368, "formation_energy_eV_per_atom": -0.119, "structure_is_from": "the Materials Project"}, {"formula": "MgZn2", "space_group": "P6_3/mmc", "share_of_atoms": 0.158, "formation_energy_eV_per_atom": -0.165, "structure_is_from": "the Materials Project"}], "energy_above_that_mixture_meV_per_atom": 85}, "notes_on_the_results": {"notes": ["No moments survive from a start with parallel spins."]}, "run_times": {"relaxation_and_ground_state": ["The learned potential PET-MAD, first guess at the structure, which DFT may not use (19 atoms): 11 s on 4 vCPUs (AMD EPYC).", "r²SCAN single point (19 atoms, 24 k-points, spin-polarised): 45 s on 4 vCPUs (Intel Xeon).", "r²SCAN single point, 3 runs (19 atoms): from 12 s (80 k-points, light settings) to 23 s (240 k-points) on 16 vCPUs (Intel Xeon), summing to 57 s.", "r²SCAN relaxation, 2 runs (19 atoms): 26 s (90 k-points, 6 steps) and 45 s (240 k-points, 5 steps) on 16 vCPUs (Intel Xeon).", "r²SCAN single point with band energies (19 atoms, 128 k-points, bands at 168 k-points): 43 s on 16 vCPUs (Intel Xeon).", "Together these used 49 vCPU-minutes."]}}